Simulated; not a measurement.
{"series": "The step along [010] on Al-ended NiAl(100)", "what_changes": "the terraces' width", "about": "These values are gathered from the members' own records, and the series may have further members that aren't given here. A pair of members is compared in the methods that have both. The methods disagree on it if two put it in opposite orders, each by more than any stated margin, and it's otherwise too close to tell if one is within that margin. Signs are counted likewise. A percentage is null where the mean size is within the margin. Agreement between methods doesn't show that they're right.", "quantities": [{"quantity": "the step's energy, in meV/Å, with its lowest ending and the chemical potentials midway", "methods_and_checks": ["Single points in VASP on PBEsol's structures, each stretched to the method's own bulk lattice, at 0 K and with no reconstruction. The slabs are about 18 Å thick, with 0.3 eV of smearing. The method missed our check against 13 measured step energies: r²SCAN+rVV10 was within 20% on Cu, Ag, Pt and Pb, but far off on TiN(111) and Nb(110). Its dipoles were 28% and 76% under two measured ones."], "members": [{"member": "5.7 Å, on (201)", "note": "Of the first ending: A numerical check moves PBEsol's 75 meV by 8 meV, so the values may be off by about as much. The energy is negative in RPBE, by which the unreconstructed terrace may be unstable against forming steps.", "r²SCAN+rVV10": 36.7, "PBEsol": 26.2, "RPBE": -13.6, "LDA": 32.4}, {"member": "8.6 Å, on (301)", "note": "Of the first ending: A numerical check moves PBEsol's 43 meV by 6 meV, so the values may be off by about as much. The energy is negative in RPBE, by which the unreconstructed terrace may be unstable against forming steps.", "r²SCAN+rVV10": 24.8, "PBEsol": 15.0, "RPBE": -23.0, "LDA": 20.6}, {"member": "11.5 Å, on (401)", "note": "The energy is negative in RPBE, by which the unreconstructed terrace may be unstable against forming steps.", "r²SCAN+rVV10": 17.7, "PBEsol": 8.3, "RPBE": -29.4, "LDA": 13.3}, {"member": "14.3 Å, on (501)", "note": "Of the first ending: A numerical check moves PBEsol's 25 meV by 10 meV, so the values may be off by about as much. The energy is negative in RPBE, by which the unreconstructed terrace may be unstable against forming steps.", "r²SCAN+rVV10": 18.0, "PBEsol": 8.6, "RPBE": -28.4, "LDA": 13.8}], "agreement": {"margin": 3.0, "all methods": {"on_each_member's_sign": {"agree": 0, "disagree": 4}, "on_each_pair's_order": {"agree": 5, "disagree": 0, "too_close_to_tell": 1}}, "PBEsol against r²SCAN+rVV10": {"on_each_member's_sign": {"agree": 4, "disagree": 0}, "on_each_pair's_order": {"agree": 5, "disagree": 0, "too_close_to_tell": 1}, "mean_difference": -9.78, "mean_absolute_difference_as_percent_of_the_mean_size": 40.2, "mean_absolute_difference_in_changes_between_members_as_percent_of_their_mean_size": 5.8}, "RPBE against r²SCAN+rVV10": {"on_each_member's_sign": {"agree": 0, "disagree": 4}, "on_each_pair's_order": {"agree": 5, "disagree": 0, "too_close_to_tell": 1}, "mean_difference": -47.9, "mean_absolute_difference_as_percent_of_the_mean_size": 197.1, "mean_absolute_difference_in_changes_between_members_as_percent_of_their_mean_size": 19.4}, "LDA against r²SCAN+rVV10": {"on_each_member's_sign": {"agree": 4, "disagree": 0}, "on_each_pair's_order": {"agree": 5, "disagree": 0, "too_close_to_tell": 1}, "mean_difference": -4.28, "mean_absolute_difference_as_percent_of_the_mean_size": 17.6, "mean_absolute_difference_in_changes_between_members_as_percent_of_their_mean_size": 1.1}}}, {"quantity": "the step's dipole, in debye for each period, with its lowest ending and the chemical potentials midway", "methods_and_checks": ["Single points in VASP on PBEsol's structures, each stretched to the method's own bulk lattice, at 0 K and with no reconstruction. The slabs are about 18 Å thick, with 0.3 eV of smearing. The method missed our check against 13 measured step energies: r²SCAN+rVV10 was within 20% on Cu, Ag, Pt and Pb, but far off on TiN(111) and Nb(110). Its dipoles were 28% and 76% under two measured ones."], "members": [{"member": "5.7 Å, on (201)", "note": "Of the first ending: A numerical check moves PBEsol's 75 meV by 8 meV, so the values may be off by about as much. The energy is negative in RPBE, by which the unreconstructed terrace may be unstable against forming steps.", "r²SCAN+rVV10": -0.181, "PBEsol": -0.164, "RPBE": -0.165, "LDA": -0.168}, {"member": "8.6 Å, on (301)", "note": "Of the first ending: A numerical check moves PBEsol's 43 meV by 6 meV, so the values may be off by about as much. The energy is negative in RPBE, by which the unreconstructed terrace may be unstable against forming steps.", "r²SCAN+rVV10": -0.181, "PBEsol": -0.161, "RPBE": -0.161, "LDA": -0.165}, {"member": "11.5 Å, on (401)", "note": "The energy is negative in RPBE, by which the unreconstructed terrace may be unstable against forming steps.", "r²SCAN+rVV10": -0.161, "PBEsol": -0.141, "RPBE": -0.141, "LDA": -0.145}, {"member": "14.3 Å, on (501)", "note": "Of the first ending: A numerical check moves PBEsol's 25 meV by 10 meV, so the values may be off by about as much. The energy is negative in RPBE, by which the unreconstructed terrace may be unstable against forming steps.", "r²SCAN+rVV10": -0.164, "PBEsol": -0.147, "RPBE": -0.148, "LDA": -0.15}], "agreement": {"margin": 0.02, "all methods": {"on_each_member's_sign": {"agree": 4, "disagree": 0}, "on_each_pair's_order": {"agree": 0, "disagree": 0, "too_close_to_tell": 6}}, "PBEsol against r²SCAN+rVV10": {"on_each_member's_sign": {"agree": 4, "disagree": 0}, "on_each_pair's_order": {"agree": 0, "disagree": 0, "too_close_to_tell": 6}, "mean_difference": 0.0185, "mean_absolute_difference_as_percent_of_the_mean_size": 10.8, "mean_absolute_difference_in_changes_between_members_as_percent_of_their_mean_size": null}, "RPBE against r²SCAN+rVV10": {"on_each_member's_sign": {"agree": 4, "disagree": 0}, "on_each_pair's_order": {"agree": 0, "disagree": 0, "too_close_to_tell": 6}, "mean_difference": 0.018, "mean_absolute_difference_as_percent_of_the_mean_size": 10.5, "mean_absolute_difference_in_changes_between_members_as_percent_of_their_mean_size": null}, "LDA against r²SCAN+rVV10": {"on_each_member's_sign": {"agree": 4, "disagree": 0}, "on_each_pair's_order": {"agree": 0, "disagree": 0, "too_close_to_tell": 6}, "mean_difference": 0.0147, "mean_absolute_difference_as_percent_of_the_mean_size": 8.6, "mean_absolute_difference_in_changes_between_members_as_percent_of_their_mean_size": null}}}]}